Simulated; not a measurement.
{"formula": "Ti2PdPt", "space_group": "P4/mmm", "property": "magnetic ground state among collinear orders", "method": {"name": "r²SCAN", "program": "dft", "known_error": "On metals with no moment on V to Ni or in an f shell in our tests, it told rightly whether a magnet has a net moment or is an antiferromagnet in 4 of 7, gave moments to 7 of 18 that have no magnetic order, and made weak magnets' moments several times too large. Its competing phases and elements may have used any of our builds. Put on one zero, their energies agreed within 0.13 meV per atom in nine of ten, but about one magnetic run in fifty ended in another state."}, "notes": ["The moments are spins alone, and a site's is that within a sphere whose radius is about 0.4 of its atom's shortest bond.", "The values with spin–orbit coupling rest on a further run, with no atom moved and the spins started along c. All the others leave it out.", "r²SCAN can give a metal moments that are too large, or that the real one lacks, and can choose the wrong order."], "caution": "Some of these results are doubtful; see the notes after them.", "structure": {"cell": {"a": 4, "c": 3.849}, "sites": [["Ti", "2e", 0, 0.5, 0.5], ["Pd", "1a", 0, 0, 0], ["Pt", "1c", 0.5, 0.5, 0]], "relaxed_in": "r²SCAN", "starting_structure": "a calculated one from the Alexandria database"}, "values": {"magnetic_order": "antiferromagnetic", "kind_of_order_is_decided_in_this_method": true, "net_moment_μB_per_formula_unit": 0.0, "site_moments_μB": {"Ti": [0.62, -0.62]}, "with_spin_orbit": {"sizes_of_spin_moments_μB": {"Ti": 0.61}}, "without_it_on_the_same_k_points": {"sizes_of_spin_moments_μB": {"Ti": 0.61}}, "list_of_orders": [{"order": "the ground state's order (spins opposed in none of the Ti–Ti pairs at 2.82 Å and all at 3.86 Å)", "energy_meV_per_magnetic_atom": -5.4}, {"order": "spins opposed in none of the Ti–Ti pairs at 2.82 Å and half at 3.86 Å", "energy_meV_per_magnetic_atom": -5.2}, {"order": "parallel spins", "energy_meV_per_magnetic_atom": 0}, {"order": "spins opposed in 1/4 of the Ti–Ti pairs at 2.82 Å and all at 3.86 Å", "energy_meV_per_magnetic_atom": 6.4}]}, "ground_state": {"method": "r²SCAN", "program": "dft", "energy_above_hull_meV_per_atom": 24}, "notes_on_the_results": {"notes": ["By their coarse meshes of k-points, the list's energies can be several meV off.", "Spins are parallel out to 2.83 Å, and opposed in all of the Ti–Ti pairs at 3.85 Å and in none at 4.00 Å. The spins form alternating (001) layers, 3.8 Å apart.", "This is the lowest state found from 12 collinear starts. The list's distances and energies, per Ti, are from rougher runs with fewer k-points, on the structure relaxed from parallel spins. With the two compared states relaxed and with the full k-points, this state lies 9.4 meV per Ti below parallel spins. The list leaves out further states, from +14.0 up."]}}